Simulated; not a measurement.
{"formula": "OsGa2", "space_group": "Fddd", "property": "spin–orbit splittings at the band edges", "method": {"name": "r²SCAN with spin–orbit coupling", "program": "dft", "known_error": "In our tests on 11 semiconductors with no atom heavier than tellurium, r²SCAN's split-off energies were typically 5% under the measured ones (in Carrier and Wei, arXiv:cond-mat/0403409), while its gaps are usually too narrow, and its spin splittings have had only one test against measurement (Sakano et al., arXiv:1205.3005)."}, "notes": ["The bands, and so the gap, were made self-consistent with spin–orbit coupling, with no atom moved.", "The crystal has an inversion, which with time reversal keeps every level twofold, so no band's spins are split.", "Coordinates of k are in the reciprocal axes of the conventional cell.", "The remaining notes are on the crystal's structure and ground state.", "In an intermetallic compound, boride, carbide or silicide of a transition metal, the gap in r²SCAN can be too wide as well as too narrow."], "caution": "The crystal's structure or ground state is in some doubt; see the notes after the results.", "values": {"r²SCAN_gap_without_the_coupling_eV": 0.91, "r²SCAN_gap_with_the_coupling_eV": 0.85, "valence_top_at": "zone-boundary point k = (0.5, 0.5, 0.5)", "conduction_bottom_at": "near k = (0.57, 0.07, 0.01)", "valence_spin_splitting_meV": 0, "valence_spin_splitting_coefficient_α_eV_Å": 0, "conduction_spin_splitting_meV": 0, "conduction_spin_splitting_coefficient_α_eV_Å": 0}, "structure": {"origin_choice": 2, "cell": {"a": 4.718, "b": 8.256, "c": 8.706}, "sites": [["Os", "8a", 0.125, 0.125, 0.125], ["Ga", "16f", 0.125, 0.4577, 0.125]], "relaxed_in": "r²SCAN", "starting_structure": "a calculated one from the Materials Project"}, "ground_state": {"method": "r²SCAN", "program": "dft", "energy_above_hull_meV_per_atom": 60, "magnetic_order": "none"}, "notes_on_the_results": {"notes": ["Without the coupling, neither edge is a threefold level that lies clear of the other bands, so no split-off energy is given.", "The remaining notes are on the crystal's structure and ground state.", "Learned potentials relaxed some other structures of this formula and put them higher, and DFT didn't calculate them, so one may still be lower."]}, "run_times": {"this_property": ["r²SCAN+SOC single point with band energies (6 atoms, 6×6×6 k-mesh, with a search for the band edges over many further k-points): 8 s on 16 vCPUs (AMD EPYC)."]}}